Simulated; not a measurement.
{"material": "amorphous Ge₇Se₆₉Te₂₄", "family": "selector and phase-change alloys", "design": {"base": "Se", "second": "Ge", "second_percent": 7, "third": "Te", "third_percent": 24, "fourth": null, "fourth_percent": 0}, "nominal_atomic_percent": {"Ge": 7.0, "Se": 69.0, "Te": 24.0}, "method": "One cell of this glass. A learned potential (a NEP) made a melt of about 100 atoms at 1400 K. The DFT code then cooled it on r²SCAN+rVV10's own forces, from 1200 to 300 K at 14 K/ps under 0.3 GPa, at Γ, with large-core PAW datasets, a cutoff of 300 eV, a smearing of 0.15 eV, steps of 10 fs and a loose convergence of the electrons. It then relaxed the atoms and the volume at 0 K, with its usual datasets. One cell's values scatter about the glass's. The load was chosen to bring six trial glasses near their measured densities when a learned potential cooled them. So fast a quench leaves more disorder than a real glass has, and the composition may really crystallise or unmix. The DFT code calculated the cells in r²SCAN+rVV10 at Γ, without spin. A cell counts as relaxed if no force is over 0.15 eV/Å. A learned potential proposes how the ions follow a strain or a field, and directions in which it slides are pinned. That can leave one cell's modulus a fifth too high. The moduli are Voigt's averages, an upper bound. Neighbours are counted within 0.4 Å of the sum of their covalent radii but not across four-membered rings, and their means are over the atoms. The mean bond length averages each kind of bond's median. The formation energy is from the elements' crystals, in the same build and at the same cutoff but on their own k-meshes, with no correction. The electrons' responses are plain r²SCAN's. ε∞ and the Born charges are by perturbation theory, on a shifted 2×2×2 mesh. The spectrum is the DFT code's, of independent electrons on a 2×2×2 mesh, with the empty bands raised by HSE06's shift. Tauc's line is fitted where α is 100,000 to 400,000 per cm. The index is at 1550 nm, from that spectrum alone. The index leaves out the defects' absorption, below the Tauc gap or under 0.25 eV in r²SCAN. From that cut up to the foot of the range of Tauc's fit, or to 0.2 eV above the cut if that is higher, ε₂ is capped by a curve of Tauc's form, (1 − cut/E)², which is scaled to meet the spectrum there, so that ε₂ falls to zero with no step. That shape is a choice. The cut, and the share of ε₂ that the cap keeps, are the whole glass's. A nearly gapless cell's index can be a fifth from the others'. In plain r²SCAN this cell's gap is 0.99 eV at Γ, but 0.87 eV on the spectrum's mesh, so a gap at Γ overstates its band gap.", "check_against_measurements": "None of these values has been checked against measurements.", "atoms_in_the_cell": {"Ge": 7, "Se": 69, "Te": 24}, "density_g_per_cm3": 4.569, "youngs_modulus_gpa": null, "mean_coordination": 2.2, "mean_bond_length_angstrom": 2.468, "formation_energy_ev_per_atom": 0.024, "static_dielectric_constant": 12.158, "refractive_index": 2.912, "tauc_gap_ev": 1.219, "bulk_modulus_gpa": null, "shear_modulus_gpa": null, "electronic_dielectric_constant": 8.471, "hse06_gap_between_levels_at_gamma_ev": 1.447, "failures": [], "structure_relaxed_by_dft": {"cubic_cell_side_angstrom": 14.856, "positions_angstrom": {"Ge": [[13.112, 1.1, 4.416], [1.143, 14.717, 6.281], [11.422, 7.811, 2.616], [8.691, 3.946, 2.144], [8.276, 2.402, 13.946], [8.135, 13.657, 14.604], [0.577, 2.101, 1.792]], "Se": [[11.738, 2.042, 6.112], [0.723, 2.103, 6.952], [1.75, 6.382, 11.831], [11.942, 0.573, 2.472], [3.218, 14.019, 14.484], [0.259, 10.26, 1.314], [2.681, 10.418, 10.651], [6.472, 0.883, 10.404], [2.967, 1.708, 1.88], [0.946, 2.107, 9.325], [12.337, 7.198, 10.778], [13.559, 2.348, 10.002], [11.614, 6.073, 7.264], [10.446, 13.878, 14.308], [12.839, 8.05, 12.876], [3.178, 14.491, 4.995], [6.844, 9.257, 11.863], [6.493, 10.019, 6.515], [10.096, 11.475, 7.355], [7.473, 10.272, 4.373], [6.023, 7.111, 11.305], [7.751, 12.432, 1.748], [0.04, 4.141, 0.699], [9.668, 1.898, 4.948], [3.508, 1.798, 4.157], [2.503, 7.395, 0.568], [1.805, 4.019, 12.095], [9.461, 1.872, 11.95], [0.266, 12.403, 12.824], [12.198, 6.2, 1.093], [5.847, 12.323, 9.825], [12.984, 7.902, 4.455], [2.34, 11.391, 6.425], [13.612, 9.749, 8.649], [0.387, 5.986, 8.803], [10.52, 3.957, 11.709], [8.016, 5.775, 0.716], [13.728, 5.028, 7.279], [6.901, 4.382, 13.982], [6.7, 2.93, 2.973], [4.996, 2.119, 11.771], [0.002, 2.659, 4.038], [1.261, 6.033, 3.434], [5.028, 7.072, 9.157], [9.973, 4.49, 7.908], [5.011, 14.48, 9.061], [3.315, 7.098, 6.412], [3.417, 7.205, 13.245], [13.197, 0.368, 11.244], [14.021, 13.92, 5.223], [2.347, 5.247, 5.371], [7.762, 14.063, 6.837], [9.003, 0.154, 8.557], [3.976, 6.014, 1.74], [7.69, 12.255, 12.708], [9.247, 8.979, 11.798], [9.358, 6.989, 3.583], [0.001, 11.945, 3.068], [6.721, 0.711, 14.565], [4.471, 13.077, 12.722], [4.807, 4.063, 10.394], [13.816, 5.757, 3.889], [9.961, 2.558, 0.721], [6.845, 6.379, 7.808], [1.178, 14.53, 13.413], [10.036, 13.291, 9.917], [10.09, 4.773, 3.883], [4.496, 10.653, 9.054], [11.02, 11.449, 3.45]], "Te": [[1.409, 13.003, 8.2], [12.55, 13.465, 9.547], [13.549, 11.419, 14.565], [10.714, 7.335, 14.154], [10.141, 11.511, 12.928], [9.974, 9.973, 5.262], [14.025, 0.024, 1.008], [5.511, 13.292, 2.555], [9.278, 14.25, 4.789], [6.461, 2.743, 6.912], [8.949, 5.185, 10.121], [11.138, 9.198, 9.724], [6.31, 4.618, 4.879], [8.161, 8.611, 7.825], [1.219, 8.105, 7.664], [10.605, 9.892, 1.266], [3.892, 10.554, 12.843], [5.746, 7.685, 2.62], [12.754, 10.962, 6.612], [0.466, 10.28, 4.984], [14.427, 3.463, 13.156], [4.019, 3.133, 8.158], [3.933, 9.444, 3.723], [3.744, 11.361, 1.751]]}}, "notes_on_the_results": {"why_null": "Values of youngs_modulus_gpa, bulk_modulus_gpa and shear_modulus_gpa that aren't known to be sound are left out."}, "run_times": ["melt and quench on a learned NEP in LAMMPS, and an anneal on PET-MAD-S 1.6, of which only 4 hot melts are used here, 6 runs (100 atoms): 1,027 to 1,449 s each on 4 vCPUs (AMD EPYC).", "r²SCAN+rVV10 dynamics in the DFT code, for one of a quench's four stages, 16 runs (100 atoms): 189 to 417 s each on one H100.", "r²SCAN+rVV10 relaxation, 4 runs (100 atoms): 121 to 353 s each on 8 vCPUs (AMD EPYC).", "r²SCAN optical spectrum and HSE06 levels in the DFT code, 4 runs (100 atoms): 123 to 143 s each on 16 vCPUs (AMD EPYC).", "r²SCAN+rVV10 elastic constants in the DFT code, with the ions' moves proposed by the learned potential PET-MAD-S 1.6, 4 runs (100 atoms): 230 to 598 s each on 16 vCPUs (AMD EPYC, Intel Xeon).", "r²SCAN response to a field in the DFT code, 4 runs (100 atoms): 23 to 25 s each on one H100.", "r²SCAN+rVV10 force constants in the DFT code, along moves proposed by the learned potential PET-MAD-S 1.6, 4 runs (100 atoms): 144 to 222 s each on 16 vCPUs (AMD EPYC, Intel Xeon)."]}